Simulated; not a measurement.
{"formula": "BaMo3Te3", "space_group": "P6_3/m", "property": "vacancy", "of": {"defect": "Ba vacancy", "charge": 0}, "method": {"name": "r²SCAN+rVV10 supercell, relaxed in a fixed cell", "program": "dft", "known_error": "In 25 pure metals the vacancy's energy was 0.3 eV from the measured one on average and up to 1.1 eV off; no alloy or metallic compound was checked, and of magnetic compounds only two oxides, whose O vacancies were 0.3 and 0.9 eV too high."}, "notes": ["It is in a supercell of 56 atoms that repeats every 9.6 Å.", "In the compound the chemical potential of Ba is at most its element's, and wherever it is lower, the vacancy costs less by as much.", "The values leave out spin–orbit coupling."], "caution": "Some of these results are doubtful; see the notes after them.", "values": {"formation_energy_with_its_atom_put_in_its_element_eV": 2.5, "the_same_with_no_atom_moved_eV": 2.58, "element_as": "bcc Ba (space group Im-3m)", "change_of_net_moment_muB": 0.0}, "structure": {"cell": {"a": 9.567, "c": 4.581}, "sites": [["Ba", "2c", "1/3", "2/3", 0.25], ["Mo", "6h", 0.032, 0.1728, 0.25], ["Te", "6h", 0.374, 0.3077, 0.25]], "relaxed_in": "r²SCAN+rVV10", "starting_structure": "a calculated one from the Open Quantum Materials Database"}, "ground_state": {"method": "r²SCAN+rVV10", "program": "dft", "energy_above_hull_meV_per_atom": 52, "magnetic_order": "none"}, "notes_on_the_results": {"notes": ["The energy with no atom moved is rough, since it adds the gain by relaxing as found on the relaxation's coarser k-points.", "Relaxing moves the nearest atoms: 9 Te by 0.02 Å inwards; 3 Mo by under 0.01 Å.", "The final run's finer k-points lowered the vacancy's energy by 0.11 eV, which is included. A learned potential (PET-OMat) gave DFT its first guess, and found no other low minimum by pushing the atoms around this vacancy."]}, "run_times": {"this_property": ["The learned potential PET-OMat, relaxations of a supercell with a vacancy (55 atoms, 1 defect position): 30 s on 16 vCPUs (AMD EPYC).", "r²SCAN+rVV10 relaxation in a fixed cell, 2 runs (18 k-points): 62 s (55 atoms, 4 steps) and 80 s (56 atoms, 5 steps) on 16 vCPUs (Intel Xeon).", "r²SCAN+rVV10 single point, 5 runs: from 21 s (14 atoms, 576 k-points) to 2.0 min (55 atoms, 18 k-points, spin-polarised) on 16 vCPUs, summing to 5.6 min.", "r²SCAN+rVV10 single point (14 atoms, 72 k-points): 7 s on 4 vCPUs (AMD EPYC).", "Together these used 2.3 vCPU-hours.", "Its runs, timed or not, include those on the perfect crystal, but not any shared ones behind its element's energy."]}}